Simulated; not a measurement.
{"formula": "C8H7EuO9S", "space_group": "P-1", "property": "Bader charges", "method": {"name": "r²SCAN+rVV10, with Bader's analysis of the density", "program": "our DFT code", "known_error": "In our tests on over 100 crystals, our DFT code's and VASP's mean charges of an element differed by 0.01 e in the median, and by about 0.3 e at most, in perchlorates, where our DFT code's match a calculation with all the electrons."}, "notes": ["Sites are numbered by element in the order of the structure's list, and are given only where an element's atoms differ by 0.05 e or more.", "A Bader charge is not an oxidation state: in a salt it's usually smaller, and in an alloy it also counts how the atoms share the space.", "Our own script averages the atoms' charges, and gives any maximum of the density on a bond between two like atoms of a non-metal or metalloid to those atoms.", "The remaining notes are on the crystal's structure and ground state.", "r²SCAN puts Eu's filled 4f levels too high, which narrows the gap of a compound of divalent Eu or closes it, and its volume can be 5% too small. It also binds trivalent Eu too weakly, by about 0.6 eV for each Eu atom beyond its usual error, in our test against measurement.", "Beside the open 4f shell of trivalent Ce, Eu or Yb, the gap in r²SCAN+rVV10 usually opens at the 4f levels, and was 4 to 8 times too narrow in our tests on five oxides.", "r²SCAN+rVV10 can choose the wrong magnetic order, or give one to a crystal that really has none."], "caution": "The crystal's structure or ground state is in some doubt; see the notes after the results.", "values": {"mean_charges_e": {"Eu": 2.24, "H": 0.41, "C": 0.41, "O": -1.3, "S": 3.41}, "charges_of_unlike_sites_e": {"H1": 0.63, "H2": 0.62, "H3": 0.14, "H4": 0.64, "H5": 0.09, "H6": 0.09, "H7": 0.64, "C1": 1.68, "C2": 0.0, "C3": 0.01, "C4": 1.75, "C5": 0.01, "C6": -0.18, "C7": 0.0, "C8": -0.02, "O1": -1.25, "O2": -1.41, "O3": -1.42, "O4": -1.22, "O5": -1.28, "O6": -1.24, "O7": -1.24, "O8": -1.26, "O9": -1.42}, "mean_basin_volumes_Å3": {"Eu": 14.4, "H": 4.0, "C": 9.3, "O": 15.9, "S": 5.0}}, "structure": {"cell": {"a": 6.029, "b": 9.377, "c": 10.549, "alpha": 98.93, "beta": 95.7, "gamma": 108.76}, "sites": [["Eu", "2i", 0.1623, 0.1683, 0.3947], ["H", "2i", -0.0136, 0.65, 0.3904], ["H", "2i", 0.1265, 0.4736, 0.3867], ["H", "2i", 0.1658, 0.8646, 0.9778], ["H", "2i", 0.195, 0.8101, 0.4268], ["H", "2i", 0.2043, 0.3227, 0.8548], ["H", "2i", 0.3481, 0.3778, 0.0911], ["H", "2i", 0.3971, 0.521, 0.4053], ["C", "2i", 0.2846, 0.9489, 0.2342], ["C", "2i", 0.3018, 0.8218, 0.0137], ["C", "2i", 0.3414, 0.2812, 0.8916], ["C", "2i", 0.3476, 0.1726, 0.6629], ["C", "2i", 0.3857, 0.8553, 0.1466], ["C", "2i", 0.3959, 0.7366, 0.9298], ["C", "2i", 0.4234, 0.3136, 0.0241], ["C", "2i", 0.4367, 0.1974, 0.8053], ["O", "2i", 0.0717, 0.7369, 0.4607], ["O", "2i", 0.1233, 0.5268, 0.7355], ["O", "2i", 0.148, 0.7928, 0.745], ["O", "2i", 0.1422, 0.0076, 0.1873], ["O", "2i", 0.1747, 0.0548, 0.6059], ["O", "2i", 0.2569, 0.4454, 0.4235], ["O", "2i", 0.3465, 0.9709, 0.3568], ["O", "2i", 0.4371, 0.278, 0.6033], ["O", "2i", 0.4804, 0.7112, 0.6925], ["S", "2i", 0.2787, 0.6881, 0.7624]], "relaxed_in": "r²SCAN+rVV10", "starting_structure": "a measured one from the Crystallography Open Database"}, "ground_state": {"method": "r²SCAN+rVV10", "program": "our DFT code", "energy_above_hull_meV_per_atom": 137, "magnetic_order": "ferromagnetic", "kind_of_order_is_decided_in_this_method": false}, "notes_on_the_results": {"notes": ["The basins leave out 4% of the cell, where the density is under 0.001 electrons per bohr³.", "The remaining notes are on the crystal's structure and ground state.", "Its Eu has a moment of about 6 μB, which marks it as trivalent, or nearly so. The real trivalent ion has no moment in its ground state, since its orbital moment, which is left out here, cancels its spin. r²SCAN+rVV10 also puts its one empty majority-spin 4f level at or just above the Fermi level, which closes any real gap or makes it far too narrow.", "The magnetic order is undecided, since the lowest states are too close to rank with confidence.", "The gap depends on the order: in r²SCAN+rVV10 and on the same k-points, another state, with opposed spins and no net moment, has a gap that is 0.06 eV wider."]}, "run_times": {"this_property": ["Our DFT code, r²SCAN+rVV10 single point with Bader charges (52 atoms, 72 k-points, spin-polarised): 2.7 min on 16 vCPUs (AMD EPYC)."]}}